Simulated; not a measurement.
{"title": "A matched pair for the selective deposition of Ru: RuO₄, with MeSO₃H as the inhibitor, on TiN(100) and on SiO₂", "precursor": "RuO₄ [ruthenium tetroxide]", "inhibitor": "MeSO₃H [methanesulfonic acid]", "co-reactant": "H₂ [hydrogen]", "series": ["Selective deposition: each precursor, after MeSO₃H [methanesulfonic acid], on two surfaces. The first is bare TiN(100), and the second is amorphous SiO₂ with 4.1 OH per nm²", "Selective deposition: RuO₄ [ruthenium tetroxide], after each inhibitor, on two surfaces. The first is bare TiN(100), and the second is amorphous SiO₂ with 4.1 OH per nm²"], "method": "Plane-wave PAW DFT, on periodic slabs. Learned potentials quenched any glass and proposed the poses and paths, and r²SCAN+rVV10 refined the lowest, so it gives the structures, bond lengths and charges. The other functionals' energies are single points on those structures, with hybrids only where the slab has a gap. A lower pose or path may exist, and only a few sorts of first reaction were searched. On a layer those were up to three sorts at what is left of the surface, and one attack on the inhibitor.", "known_errors": "Such calculations failed our test of whether they predict a measured selectivity. A kinetic rule, which we fixed beforehand, turned their energies into a call of growth on one surface, on the other, or with no selectivity. It was right for 22 of 50 published cases (44%), where always saying “no selectivity” is right for 25. Of the 25 selective cases it got 6 and had 3 backwards, and it called 9 of the other 25 selective. Where all the functionals agreed it was right for 19 of 38. On 24 further cases it got 11, as does that same guess. This tests the slabs, the energies and that rule together, and says nothing of any one energy's accuracy. The simpler comparisons of rates that are given here weren't tested themselves, and neither they nor the methods' agreement should be read as a forecast of whether or where a film grows. Each surface is one small, ideal patch, which is taken to stay as it is. A rate is that of the most reactive site that was found, however scarce, so a face with few such sites can seem as reactive as one with many. Steps, grain boundaries, dirt, later reactions, the precursor's decomposition in the gas and the growth of nuclei are left out, so a ratio of first steps' rates isn't a film's selectivity. This method's transition states missed our check against measurements: r²SCAN+rVV10 put 18 of 19, mostly of small molecules on silicon and metals, lower against the gas than experiments do, and was off by 0.38 eV on average (76% of their mean size, or 3.7 decades in a rate at 250 °C), and rev-vdW-DF2 by 0.30 eV (59%). A second check judged r²SCAN+rVV10's mean errors by pass marks that we fixed beforehand. Its measurements are mostly of small molecules, and its desorptions mostly of weakly bound ones, near 200 K. The 55 free-energy barriers to desorption from metals were 22% off, mostly too high, which passes, but is no better than guessing one value for all (rev-vdW-DF2 was 30% off, mostly too low, and misses). Without Au and Ag r²SCAN+rVV10's error is 32%, which would miss. The 31 on bare oxides and graphite were 18% off, which passes (rev-vdW-DF2 was 29% off, and misses). The 20 prefactors of desorption were 1.5 decades off, mostly too high, which only just passes, but is no better than guessing one value for all. The 16 free-energy barriers to a first reaction on metals were 26% off, mostly too low, which misses (rev-vdW-DF2 was 26% off, mostly too low, and misses). The 14 free-energy barriers to a layer's decomposition on metals were 51% off, mostly too high, which misses, and is no better than guessing one value for all (rev-vdW-DF2 was 50% off, and misses). The worst was four times too high, in a perfect layer that left its fragments no free site, and 3 more layers gave no value. The 10 chances that a precursor reacts at a collision were 4.2 decades off, too high in 8, which misses, and is no better than guessing one value for all (rev-vdW-DF2 was 4.0 decades off, too high in 8, and misses). About half of those references are our estimates from the dose that saturates a face, whereas the calculation is for its best site. The 12 chances that H₂ or CH₄ reacts at a collision with a metal were 1.6 decades off, too high in 12, which passes (rev-vdW-DF2 was 1.0 decades off, too high in 10, and passes). The 43 full layers' densities were 27% off, which misses. On metals the outcome was right for 42 of 43 molecules that react on heating, and 18 of 27 that leave whole, which misses. Another 5 of its slowest cases hadn't ended. No rate was checked for a precursor of Mo, Ru or Hf, on a native oxide, or for any precursor on a layer. The SiO₂ slab isn't in its lowest form. The values here count from the slab as it was prepared, unless they say otherwise.", "definitions": "Energies are electronic ones, in eV, with no zero-point term. A binding energy, a top and a reaction energy count from the surface and the molecule apart, and are negative where they lie lower. A reaction's top is its highest saddle, or what stands in for one, and its products may lie higher still. Its barrier is that top above the whole molecule's bound state, as it's given. No barrier was searched between that state and the gas or a path's start, so the desorption barrier is taken as the binding's size. A reaction's values are those of the site where its path was followed, and its product may lie lower at another. A table of the fastest reaction's rates takes each method's own fastest at each temperature. But on a layer each reaction's way in from the gas was followed too, and gives the top where it's the harder step. A layer's loss counts from the intact layer, with any co-reactant apart. It's that of one of the better-held molecules, so a weaker one may go sooner, and the last ones later. A method that has no value for it is given r²SCAN+rVV10's in the fates. Those and the uptakes are a freshly dosed layer's, before any co-reactant. A star marks what is bound to the surface, and ·H a molecule or ligand that has taken up a hydrogen.", "rates": {"about": "Rates are by transition-state theory, from each named method's energies on r²SCAN+rVV10's structures, with a value for each temperature. The spread is the range of the methods' logarithms. rev-vdW-DF2 and optB88-vdW are close kin, so their agreement shows little. Gases are ideal, with their translation, rigid rotation, symmetry number and spin. Calculated vibrations are r²SCAN+rVV10's harmonic ones, of the whole molecule and of the surface's light atoms that it engages. A small imaginary one counts as real, and any under 50 cm⁻¹ is raised to that. Vibrations from the clean face are r²SCAN+rVV10's harmonic ones for the same sort of state without the inhibitor, so they leave out any entropy that crowding takes. Estimated vibrations come from a rule of ours, which turns a gas's rigid motions into soft vibrations and is fitted to calculated ones, so their prefactors are only typical ones. On 919 calculated states, most of them outside that fit, it misses the free energy's thermal part by 12% on average (about 13-fold in a rate at 280 °C), and by far more with bulky ligands, so it's shifted to match a like calculated state where there is one. Every site is taken to cover 0.2 nm², to match the calculated one, to ignore its neighbours and to trap each molecule that strikes it while it's empty. Desorption follows from that by detailed balance. “At once” marks a constant over kT/h, about 10¹³ s⁻¹, where this theory fails and no spread is given. A reaction's rate is how fast an unreacted site is converted for good, if that were its only reaction. A product can fall back until its by-product leaves, or until a further step uses it up, which is assumed to take a second. Only the time that a site spends unreacted is counted, so a rate can exceed that step's. A reaction with no barrier, whose product lies below the bound molecule, is taken straight from the gas, with no wait as that molecule, so its rate is an upper limit. A layer's group that leaves as a molecule counts as lost only once it's in the gas. An H atom that splits off an arriving molecule on a metal is assumed not to return. The rate includes the wait for a molecule, so it can't exceed the collisions, and methods that all reach that limit may still differ on the barrier. Tunnelling, other conformers and a weakly bound molecule's free gliding are left out, so the spread isn't the whole error. These are single steps on an ideal face, and not rates of growth.", "celsius": [150, 250, 350], "pressures_Pa": {"precursor": 10, "inhibitor": 100, "co-reactant": 100}}, "surfaces": {"TiN(100)": {"is": "bare TiN(100)", "work_function_eV": {"r²SCAN+rVV10": 2.79}}, "SiO₂": {"is": "amorphous SiO₂ with 4.1 OH per nm²", "note": "This is one patch of 1.5 nm² of one glass, whose sites differ from each other and from other patches'. It has strained small rings, and hollows about 5 Å deep.", "slab's_band_edges_from_the_vacuum_eV": {"r²SCAN+rVV10": {"highest_filled": -8.15, "lowest_empty": -1.93}, "HSE06-D3(BJ)": {"highest_filled": -9.09, "lowest_empty": -1.75}}}}, "precursor_on_the_clean_surfaces": {"TiN(100)": {"cell": "1.16 nm², 104 atoms before the gas, 3×3 k-points and 540 eV", "doubts": ["Some of these results are doubtful; see the notes after them."], "whole_molecule": {"held_by": "4 bonds between its O and the face's Ti and 1 bond between its Ru and the face's N", "shortest_distances_Å": {"its O to the face's Ti": 1.73, "its Ru to the face's N": 1.98}, "its_most_stretched_bond": "Ru–O, by 22%", "bader_charge_of_the_bound_molecule_e": -2.63, "binding_energy_eV": {"r²SCAN+rVV10": -8.75, "rev-vdW-DF2": -7.29, "optB88-vdW": -7.72, "spread": "1.46 eV (17%)"}, "vibrations": "calculated", "desorption": {"log10_prefactor_per_second_at_250_C": 17.5, "log10_rate_constant_per_second": {"r²SCAN+rVV10": [-85.8, -66.1, -52.7], "rev-vdW-DF2": [-68.4, -51.9, -40.8], "optB88-vdW": [-73.5, -56.1, -44.3], "spread": [17.4, 14.2, 11.9]}}}, "fastest_reaction_by_r²SCAN+rVV10_at_250_C": {"equation": "RuO₄ → RuO₂* + O* + O*, in which further bonds part too", "doubts": ["Some of these results are doubtful; see the notes after them."], "sort": "scission of its Ru–O bond", "lengths_at_its_top_Å": {"Ru–O, parting": 2.93}, "bader_charge_of_the_gas's_atoms_at_its_end_e": -3.13, "barrier_eV": {"r²SCAN+rVV10": 1.77, "rev-vdW-DF2": 1.67, "optB88-vdW": 1.65, "spread": "0.12 eV (7%)"}, "top_eV": {"r²SCAN+rVV10": -6.99, "rev-vdW-DF2": -5.62, "optB88-vdW": -6.07, "spread": "1.37 eV (20%)"}, "reaction_energy_eV": {"r²SCAN+rVV10": -7.85, "rev-vdW-DF2": -6.43, "optB88-vdW": -6.95, "spread": "1.42 eV (18%)"}, "vibrations": "calculated", "log10_prefactor_per_second_at_250_C": 12.9, "notes_on_the_results": {"doubts": ["By r²SCAN+rVV10 at 250 °C its product mostly falls back, so its rate rests on the assumed further step, and would be higher if that is quicker.", "One of its bonds parts where no saddle was located, so its saddle is that of another stage.", "Bonds other than its own changed too, and the energies include that."]}}, "log10_rate_of_the_fastest_reaction_per_site_per_second": {"r²SCAN+rVV10": [-10.1, -8.1, -6.7], "rev-vdW-DF2": [-9.6, -7.7, -6.3], "optB88-vdW": [-8.6, -6.8, -5.6], "spread": [1.5, 1.3, 1.1]}, "notes_on_the_results": {"doubts": ["The bound molecule has a bond far longer than in the gas (Ru–O, by 22%), so it's only loosely called whole."]}}, "SiO₂": {"cell": "1.45 nm², 101 atoms before the gas, 1×1 k-points and 540 eV", "whole_molecule": {"held_by": "no bond or hydrogen bond, going by distances", "shortest_distances_Å": {"its Ru to the face's O": 3.24}, "bader_charge_of_the_bound_molecule_e": -0.02, "binding_energy_eV": {"r²SCAN+rVV10": -0.64, "rev-vdW-DF2": -0.49, "optB88-vdW": -0.7, "HSE06-D3(BJ)": -0.7, "ωB97M-V": -0.62, "spread": "0.21 eV (33%)"}, "vibrations": "calculated", "desorption": {"log10_prefactor_per_second_at_250_C": 15.2, "log10_rate_constant_per_second": {"r²SCAN+rVV10": [8.9, 10.1, 10.9], "rev-vdW-DF2": [10.6, 11.5, 12.1], "optB88-vdW": [8.2, 9.5, 10.4], "HSE06-D3(BJ)": [8.2, 9.6, 10.5], "ωB97M-V": [9.1, 10.3, 11.1], "spread": [2.4, 2.0, 1.7]}}}, "fastest_reaction_by_r²SCAN+rVV10_at_250_C": {"equation": "O–H* + RuO₄ → O–RuO₃(OH)*", "doubts": ["Some of these results are doubtful; see the notes after them."], "sort": "addition of the face's O–H to its oxo ligand", "lengths_at_its_top_Å": {"O–H, parting": 1.39, "H–O, forming": 1.07, "Ru–O, forming": 2.22}, "bader_charge_of_the_gas's_atoms_at_its_end_e": -0.1, "barrier_eV": {"r²SCAN+rVV10": 1.28, "rev-vdW-DF2": 1.2, "optB88-vdW": 1.24, "HSE06-D3(BJ)": 1.5, "ωB97M-V": 1.59, "spread": "0.39 eV (30%)"}, "top_eV": {"r²SCAN+rVV10": 0.64, "rev-vdW-DF2": 0.71, "optB88-vdW": 0.53, "HSE06-D3(BJ)": 0.81, "ωB97M-V": 0.97, "spread": "0.44 eV (69%)"}, "reaction_energy_eV": {"r²SCAN+rVV10": 0.51, "rev-vdW-DF2": 0.62, "optB88-vdW": 0.41, "HSE06-D3(BJ)": 0.64, "ωB97M-V": 0.67, "spread": "0.26 eV (51%)"}, "vibrations": "calculated", "log10_prefactor_per_second_at_250_C": 11.0, "notes_on_the_results": {"doubts": ["By r²SCAN+rVV10 at 250 °C its product mostly falls back, so its rate rests on the assumed further step, and would be higher if that is quicker."]}}, "log10_rate_of_the_fastest_reaction_per_site_per_second": {"r²SCAN+rVV10": [-19.1, -17.8, -16.9], "rev-vdW-DF2": [-20.4, -18.8, -17.7], "optB88-vdW": [-17.9, -16.8, -16.0], "HSE06-D3(BJ)": [-20.7, -19.1, -17.9], "ωB97M-V": [-21.1, -19.4, -18.2], "spread": [3.2, 2.6, 2.2]}}}, "inhibitor_on_the_clean_surfaces": {"TiN(100)": {"cell": "1.16 nm², 104 atoms before the gas, 3×3 k-points and 540 eV", "whole_molecule": {"held_by": "2 bonds between its O and the face's Ti", "shortest_distances_Å": {"its O to the face's Ti": 2.34}, "bader_charge_of_the_bound_molecule_e": -0.06, "binding_energy_eV": {"r²SCAN+rVV10": -0.97, "rev-vdW-DF2": -0.8, "optB88-vdW": -0.92, "spread": "0.17 eV (18%)"}, "vibrations": "calculated", "desorption": {"log10_prefactor_per_second_at_250_C": 17.1, "log10_rate_constant_per_second": {"r²SCAN+rVV10": [6.6, 8.6, 9.9], "rev-vdW-DF2": [8.6, 10.2, 11.3], "optB88-vdW": [7.1, 9.1, 10.3], "spread": [2.0, 1.6, 1.4]}}}, "fastest_reaction_by_r²SCAN+rVV10_at_250_C": {"equation": "MeSO₃H → O₃SMe* + H*, by O–H scission, with the H going to the face's N", "doubts": ["Some of these results are doubtful; see the notes after them."], "sort": "scission of its O–H bond at the face's N", "bader_charge_of_the_gas's_atoms_at_its_end_e": -0.45, "reaction_energy_eV": {"r²SCAN+rVV10": -2.48, "rev-vdW-DF2": -2.11, "optB88-vdW": -2.27, "spread": "0.37 eV (15%)"}, "vibrations": "calculated", "notes_on_the_results": {"doubts": ["No barrier was found on the path to its product, so its rate is an upper limit."]}}, "log10_rate_of_the_fastest_reaction_per_site_per_second": {"r²SCAN+rVV10": [5.4, 5.4, 5.3], "rev-vdW-DF2": [5.4, 5.4, 5.3], "optB88-vdW": [5.4, 5.4, 5.3], "spread": [0.0, 0.0, 0.0]}, "other_reactions": [{"equation": "MeSO₃H → CH₃SO₂* + HO*", "r²SCAN+rVV10": {"reaction_energy_eV": -4.11}, "notes_on_the_results": {"doubts": ["No path was found."]}}]}, "SiO₂": {"cell": "1.45 nm², 101 atoms before the gas, 1×1 k-points and 540 eV", "whole_molecule": {"held_by": "1 hydrogen bond between its H and the face's O and 2 hydrogen bonds between its O and the face's H", "shortest_distances_Å": {"its H to the face's O": 1.59, "its O to the face's H": 1.75}, "its_most_stretched_bond": "O–H, by 4%", "bader_charge_of_the_bound_molecule_e": -0.02, "binding_energy_eV": {"r²SCAN+rVV10": -1.24, "rev-vdW-DF2": -1.16, "optB88-vdW": -1.35, "HSE06-D3(BJ)": -1.32, "ωB97M-V": -1.25, "spread": "0.19 eV (15%)"}, "vibrations": "calculated", "desorption": {"log10_prefactor_per_second_at_250_C": 18.2, "log10_rate_constant_per_second": {"r²SCAN+rVV10": [4.4, 7.1, 8.9], "rev-vdW-DF2": [5.4, 7.8, 9.5], "optB88-vdW": [3.1, 6.0, 8.0], "HSE06-D3(BJ)": [3.4, 6.2, 8.1], "ωB97M-V": [4.3, 7.0, 8.8], "spread": [2.3, 1.8, 1.5]}}}, "fastest_reaction_by_r²SCAN+rVV10_at_250_C": {"equation": "OH* + MeSO₃H → O₃SMe* + H₂O", "sort": "condensation of its O–H with the face's O–H group", "lengths_at_its_top_Å": {"O–H, parting": 1.3, "Si–O, parting": 1.74, "H–O, forming": 1.12, "Si–O, forming": 2.12}, "barrier_eV": {"r²SCAN+rVV10": 0.64, "rev-vdW-DF2": 0.7, "optB88-vdW": 0.77, "HSE06-D3(BJ)": 0.75, "ωB97M-V": 0.72, "spread": "0.13 eV (20%)"}, "reaction_energy_with_the_by_product_in_the_gas_eV": {"r²SCAN+rVV10": -0.4, "rev-vdW-DF2": -0.35, "optB88-vdW": -0.44, "HSE06-D3(BJ)": -0.45, "ωB97M-V": -0.42, "spread": "0.10 eV (25%)"}, "desorption_barrier_of_the_by_product_eV": {"r²SCAN+rVV10": 0.44, "rev-vdW-DF2": 0.35, "optB88-vdW": 0.39, "HSE06-D3(BJ)": 0.37, "ωB97M-V": 0.43, "spread": "0.09 eV (20%)"}, "vibrations": "calculated", "log10_prefactor_per_second_at_250_C": 11.0}, "log10_rate_of_the_fastest_reaction_per_site_per_second": {"r²SCAN+rVV10": [4.2, 3.8, 2.9], "rev-vdW-DF2": [3.2, 2.5, 1.7], "optB88-vdW": [2.6, 3.5, 2.7], "HSE06-D3(BJ)": [2.9, 3.5, 2.7], "ωB97M-V": [3.2, 3.1, 2.3], "spread": [1.6, 1.3, 1.2]}, "other_reactions": [{"equation": "MeSO₃H → O₃SMe* + H*, by O–H scission, opening one of the face's Si–O bonds", "r²SCAN+rVV10": {"reaction_energy_eV": -1.16}, "notes_on_the_results": {"doubts": ["At 250 °C its product mostly falls back.", "A path with a saddle 0.14 eV lower was passed over, for its poorer product or its other stages."]}}]}}, "inhibitor_layers": {"TiN(100)": {"form": "a layer of CH₃SO₃ from MeSO₃H, held by O–Ti bonds (MeSO₃H → CH₃SO₃* + ½ H₂)", "doubts": ["Some of these results are doubtful; see the notes after them."], "molecules_in_the_cell": 10, "molecules_per_nm2": 5.6, "height_Å": 4.5, "bonds_to_the_face": {"O–Ti": {"for_each_molecule": 2.0, "mean_Å": 2.04}}, "share_of_the_face_hidden_from_above": 1.0, "widest_opening_from_above_Å": 0.0, "widest_opening_with_one_missing_Å": 3.0, "energy_of_adding_the_first_eV": {"r²SCAN+rVV10": -3.04, "rev-vdW-DF2": -2.67, "optB88-vdW": -2.86, "spread": "0.37 eV (12%)"}, "loss_by_heat": {"equation": "CH₃O₃S* → CH₃O₂S* + O*", "doubts": ["An acid's layer on a metal may also decompose by C–H scission, which wasn't searched, and so may go far sooner than this.", "Some of these results are doubtful; see the notes after them."], "top_eV": {"r²SCAN+rVV10": 2.05, "rev-vdW-DF2": 1.81, "optB88-vdW": 1.69, "spread": "0.36 eV (18%)"}, "reaction_energy_eV": {"r²SCAN+rVV10": 1.74, "rev-vdW-DF2": 1.55, "optB88-vdW": 1.37, "spread": "0.37 eV (21%)"}, "vibrations": "calculated and estimated", "log10_rate_of_crossing_its_top_per_molecule_per_second": {"r²SCAN+rVV10": [-10.2, -5.6, -2.5], "rev-vdW-DF2": [-7.3, -3.3, -0.5], "optB88-vdW": [-5.9, -2.1, 0.4], "spread": [4.3, 3.5, 2.9]}, "notes_on_the_results": {"doubts": ["By r²SCAN+rVV10 at 250 °C its product mostly falls back, so its rate of crossing is an upper limit on its decomposing by this path.", "In CH₃O₃S* → CH₃O₂S* + O* nothing was followed to the gas. Its products lie where the path ended, which may be far above their lowest places. So the molecule may decompose nearly as fast as it crosses that top."]}}, "loss_by_H₂": {"equation": "CH₃O₃S* + H₂ → MeSO₃H + H*", "top_eV": {"r²SCAN+rVV10": 2.6, "rev-vdW-DF2": 2.56, "optB88-vdW": 2.61, "spread": "0.05 eV (2%)"}, "reaction_energy_with_the_by_product_in_the_gas_eV": {"r²SCAN+rVV10": 3.37, "rev-vdW-DF2": 3.03, "optB88-vdW": 3.29, "spread": "0.34 eV (10%)"}, "vibrations": "calculated", "log10_rate_per_molecule_per_second": {"r²SCAN+rVV10": [-30.3, -22.6, -17.8], "rev-vdW-DF2": [-27.3, -21.3, -17.3], "optB88-vdW": [-29.4, -22.1, -17.7], "spread": [3.0, 1.3, 0.5]}}, "notes_on_the_results": {"doubts": ["The program warned of the cell with 11 molecules (density in vacuum)."]}}, "SiO₂": {"form": "a layer of CH₃SO₃ from MeSO₃H, held by O–Si bonds, in place of some of the face's OH (MeSO₃H + OH* → CH₃SO₃* + H₂O)", "molecules_in_the_cell": 5, "molecules_per_nm2": 3.4, "height_Å": 2.5, "bonds_to_the_face": {"O–Si": {"for_each_molecule": 1.0, "mean_Å": 1.65}}, "hydrogen_bonds": {"the face's O–H to its O": {"for_each_molecule": 0.2, "mean_Å": 1.81}}, "share_of_the_face_hidden_from_above": 0.73, "widest_opening_from_above_Å": 3.4, "widest_opening_with_one_missing_Å": 4.1, "face's_protons_left_in_the_cell": {"O–H": 1}, "energy_of_adding_the_first_eV": {"r²SCAN+rVV10": -0.46, "rev-vdW-DF2": -0.4, "optB88-vdW": -0.51, "HSE06-D3(BJ)": -0.53, "ωB97M-V": -0.5, "spread": "0.13 eV (28%)"}, "loss_by_heat": {"equation": "CH₃O₃S* + H* → MeSO₃H", "doubts": ["Some of these results are doubtful; see the notes after them."], "top_eV": {"r²SCAN+rVV10": 1.07, "rev-vdW-DF2": 0.94, "optB88-vdW": 1.0, "HSE06-D3(BJ)": 1.12, "ωB97M-V": 1.11, "spread": "0.18 eV (17%)"}, "reaction_energy_with_the_by_product_in_the_gas_eV": {"r²SCAN+rVV10": 1.88, "rev-vdW-DF2": 1.63, "optB88-vdW": 1.84, "HSE06-D3(BJ)": 1.91, "ωB97M-V": 1.87, "spread": "0.28 eV (15%)"}, "vibrations": "calculated", "log10_rate_per_molecule_per_second": {"r²SCAN+rVV10": [-3.0, 1.0, 3.7], "rev-vdW-DF2": [-0.1, 3.4, 5.5], "optB88-vdW": [-2.6, 1.4, 4.0], "HSE06-D3(BJ)": [-3.4, 0.7, 3.4], "ωB97M-V": [-2.9, 1.1, 3.7], "spread": [3.3, 2.7, 2.1]}, "notes_on_the_results": {"doubts": ["A stretch of its way has no located saddle, and a higher one may lie there.", "The step CH₃O₃S* + H* → MeSO₃H uses up a cell's 1 remaining acidic H, so by itself it can take at most 1 of its 5 molecules, and only thins the layer.", "The layer is crowded, in that its weakest molecule gains 0.5 eV less than a lone one in r²SCAN+rVV10. Any one molecule's loss can relieve that, so a fast loss may only thin the layer."]}}, "loss_by_H₂": {"equation": "CH₃O₃S* + H₂ → MeSO₃H + H*", "doubts": ["Some of these results are doubtful; see the notes after them."], "top_eV": {"r²SCAN+rVV10": 1.66, "rev-vdW-DF2": 1.63, "optB88-vdW": 1.69, "HSE06-D3(BJ)": 1.65, "ωB97M-V": 1.79, "spread": "0.16 eV (10%)"}, "reaction_energy_with_the_by_product_in_the_gas_eV": {"r²SCAN+rVV10": 1.33, "rev-vdW-DF2": 1.16, "optB88-vdW": 1.34, "HSE06-D3(BJ)": 1.23, "ωB97M-V": 1.32, "spread": "0.18 eV (14%)"}, "vibrations": "calculated", "log10_rate_per_molecule_per_second": {"r²SCAN+rVV10": [-17.4, -13.4, -10.8], "rev-vdW-DF2": [-17.0, -13.1, -10.5], "optB88-vdW": [-17.8, -13.8, -11.1], "HSE06-D3(BJ)": [-17.3, -13.4, -10.7], "ωB97M-V": [-19.0, -14.8, -11.9], "spread": [2.0, 1.7, 1.4]}, "notes_on_the_results": {"doubts": ["The layer is crowded, in that its weakest molecule gains 0.5 eV less than a lone one in r²SCAN+rVV10. Any one molecule's loss can relieve that, so a fast loss may only thin the layer."]}}}}, "precursor_on_a_full_layer": {"TiN(100)": {"cell": "1.78 nm², with 240 atoms in the slab and its layer, 2×2 k-points and a cutoff of 540 eV", "doubts": ["Some of these results are doubtful; see the notes after them."], "whole_molecule": {"held_by": "the charge that it has traded with the surface, with no bond or hydrogen bond, going by distances", "shortest_distances_Å": {"its Ru to an inhibitor's O": 3.32}, "height_of_its_Ru_above_the_undisturbed_layer's_highest_heavy_atom_Å": 3.0, "bader_charge_of_the_bound_molecule_e": -0.41, "binding_energy_eV": {"r²SCAN+rVV10": -0.74, "rev-vdW-DF2": -0.6, "optB88-vdW": -0.75, "spread": "0.15 eV (20%)"}, "vibrations": "estimated", "desorption": {"log10_prefactor_per_second_at_250_C": 15.4, "log10_rate_constant_per_second": {"r²SCAN+rVV10": [7.9, 9.3, 10.3], "rev-vdW-DF2": [9.6, 10.7, 11.5], "optB88-vdW": [7.8, 9.2, 10.2], "spread": [1.8, 1.5, 1.3]}}}, "fastest_reaction_by_r²SCAN+rVV10_at_250_C": {"equation": "[CH₂O₃S]H* + RuO₄ → [CH₂O₃S]ORuO₂(OH)*, where the inhibitor's group is in square brackets", "doubts": ["Some of these results are doubtful; see the notes after them."], "sort": "an attack at a C–H bond of the inhibitor's, whose carbon is bonded to S", "lengths_at_its_top_Å": {"C–H, parting": 1.62, "H–O, forming": 1.06, "C–O, forming": 2.2}, "barrier_eV": {"r²SCAN+rVV10": 1.64, "rev-vdW-DF2": 1.59, "optB88-vdW": 1.64, "spread": "0.05 eV (3%)"}, "reaction_energy_eV": {"r²SCAN+rVV10": -0.96, "rev-vdW-DF2": -0.64, "optB88-vdW": -0.78, "spread": "0.32 eV (33%)"}, "vibrations": "estimated", "log10_prefactor_per_second_at_250_C": 10.8, "notes_on_the_results": {"doubts": ["Its saddle wasn't followed down to the reactants and the products."]}}, "log10_rate_of_the_fastest_reaction_per_site_per_second": {"r²SCAN+rVV10": [-11.8, -9.7, -8.2], "rev-vdW-DF2": [-13.0, -10.6, -9.1], "optB88-vdW": [-11.7, -9.6, -8.2], "spread": [1.3, 1.0, 0.9]}, "notes_on_the_results": {"doubts": ["The bound precursor is partly or wholly an ion, with no bond to the face or the layer. Such ions repel, so this binding holds only for about one to a cell, and doesn't show that they would fill the sites. No hybrid checked that transfer of charge, which semilocal functionals tend to overstate."]}}, "SiO₂": {"note": "These take the layer as given, though r²SCAN+rVV10 doesn't show it to stay at 250 or 350 °C.", "cell": "1.45 nm², with 131 atoms in the slab and its layer, 1×1 k-points and a cutoff of 540 eV", "whole_molecule": {"held_by": "no bond or hydrogen bond, going by distances", "shortest_distances_Å": {"its O to the face's Si": 3.1}, "height_of_its_Ru_above_the_undisturbed_layer's_highest_heavy_atom_Å": -0.2, "bader_charge_of_the_bound_molecule_e": -0.02, "binding_energy_eV": {"r²SCAN+rVV10": -0.56, "rev-vdW-DF2": -0.4, "optB88-vdW": -0.59, "HSE06-D3(BJ)": -0.57, "spread": "0.19 eV (34%)"}, "vibrations": "estimated", "desorption": {"log10_prefactor_per_second_at_250_C": 15.4, "log10_rate_constant_per_second": {"r²SCAN+rVV10": [10.1, 11.1, 11.8], "rev-vdW-DF2": [12.0, 12.7, 13.1], "optB88-vdW": [9.7, 10.8, 11.5], "HSE06-D3(BJ)": [9.9, 11.0, 11.7], "spread": [2.3, 1.9, 1.6]}}}, "fastest_reaction_by_r²SCAN+rVV10_at_250_C": {"equation": "[CH₂O₃S]H* + RuO₄ → [CH₂O₃S]ORuO₂(OH)*, where the inhibitor's group is in square brackets", "doubts": ["Some of these results are doubtful; see the notes after them."], "sort": "an attack at a C–H bond of the inhibitor's, whose carbon is bonded to S", "lengths_at_its_top_Å": {"C–H, parting": 1.52, "H–O, forming": 1.09, "C–O, forming": 2.26}, "barrier_eV": {"r²SCAN+rVV10": 1.45, "rev-vdW-DF2": 1.39, "optB88-vdW": 1.46, "HSE06-D3(BJ)": 1.46, "spread": "0.07 eV (5%)"}, "reaction_energy_eV": {"r²SCAN+rVV10": -1.2, "rev-vdW-DF2": -0.83, "optB88-vdW": -1.01, "HSE06-D3(BJ)": -1.91, "spread": "1.08 eV (90%)"}, "vibrations": "calculated and estimated", "log10_prefactor_per_second_at_250_C": 11.5, "notes_on_the_results": {"doubts": ["Its saddle wasn't followed down to the reactants and the products."]}}, "log10_rate_of_the_fastest_reaction_per_site_per_second": {"r²SCAN+rVV10": [-10.2, -8.2, -6.9], "rev-vdW-DF2": [-11.5, -9.3, -7.7], "optB88-vdW": [-9.9, -8.0, -6.7], "HSE06-D3(BJ)": [-10.2, -8.2, -6.9], "spread": [1.6, 1.3, 1.0]}, "other_reactions": [{"equation": "O–H* + RuO₄ → O–RuO₃(OH)*", "r²SCAN+rVV10": {"reaction_energy_eV": 1.32}, "notes_on_the_results": {"doubts": ["At 250 °C its product mostly falls back."]}}]}}, "precursor_on_a_layer_with_one_molecule_missing": {"TiN(100)": {"cell": "1.78 nm², with 232 atoms in the slab and its layer, 2×2 k-points and a cutoff of 540 eV", "not_searched": ["No further reaction was searched, since in the learned potential the precursor reacts freely with the face itself."], "whole_molecule": {"held_by": "bonding of its O to the face's Ti", "shortest_distances_Å": {"its O to the face's Ti": 1.75}, "height_of_its_Ru_above_the_undisturbed_layer's_highest_heavy_atom_Å": -0.7, "bader_charge_of_the_bound_molecule_e": -1.44, "binding_energy_eV": {"r²SCAN+rVV10": -4.67, "rev-vdW-DF2": -3.66, "optB88-vdW": -4.09, "spread": "1.01 eV (22%)"}, "vibrations": "estimated", "desorption": {"log10_prefactor_per_second_at_250_C": 16.8, "log10_rate_constant_per_second": {"r²SCAN+rVV10": [-37.8, -27.4, -20.3], "rev-vdW-DF2": [-25.8, -17.6, -12.1], "optB88-vdW": [-30.9, -21.8, -15.6], "spread": [12.0, 9.8, 8.2]}}}, "fastest_reaction_by_r²SCAN+rVV10_at_250_C": {"equation": "RuO₄ → RuO₃* + O*", "doubts": ["Some of these results are doubtful; see the notes after them."], "sort": "scission of its Ru–O bond", "reaction_energy_eV": {"r²SCAN+rVV10": -3.01, "rev-vdW-DF2": -2.09, "optB88-vdW": -2.59, "spread": "0.92 eV (31%)"}, "vibrations": "from the clean face and estimated", "notes_on_the_results": {"doubts": ["Its energy rises all the way to its products, with no transition state. By r²SCAN+rVV10 at 250 °C its product mostly falls back, so its rate rests on the assumed further step, and would be higher if that is quicker."]}}, "log10_rate_of_the_fastest_reaction_per_site_per_second": {"r²SCAN+rVV10": [-19.9, -16.1, -13.5], "rev-vdW-DF2": [-18.7, -15.1, -12.7], "optB88-vdW": [-17.9, -14.5, -12.2], "spread": [2.0, 1.6, 1.3]}}, "SiO₂": {"note": "These take the layer as given, though r²SCAN+rVV10 doesn't show it to stay at 250 or 350 °C.", "cell": "1.45 nm², with 125 atoms in the slab and its layer, 1×1 k-points and a cutoff of 540 eV", "doubts": ["Some of these results are doubtful; see the notes after them."], "whole_molecule": {"held_by": "no bond or hydrogen bond, going by distances", "shortest_distances_Å": {"its Ru to an inhibitor's O": 3.16}, "height_of_its_Ru_above_the_undisturbed_layer's_highest_heavy_atom_Å": -0.7, "bader_charge_of_the_bound_molecule_e": -0.02, "binding_energy_eV": {"r²SCAN+rVV10": -0.61, "rev-vdW-DF2": -0.48, "optB88-vdW": -0.67, "HSE06-D3(BJ)": -0.63, "ωB97M-V": -0.58, "spread": "0.19 eV (31%)"}, "vibrations": "estimated", "desorption": {"log10_prefactor_per_second_at_250_C": 15.4, "log10_rate_constant_per_second": {"r²SCAN+rVV10": [9.4, 10.6, 11.3], "rev-vdW-DF2": [11.0, 11.9, 12.4], "optB88-vdW": [8.8, 10.1, 10.9], "HSE06-D3(BJ)": [9.2, 10.4, 11.2], "ωB97M-V": [9.8, 10.9, 11.6], "spread": [2.2, 1.8, 1.5]}}}, "fastest_reaction_by_r²SCAN+rVV10_at_250_C": {"equation": "[CH₂O₃S]H* + RuO₄ → [CH₂O₃S]ORuO₂(OH)*, where the inhibitor's group is in square brackets", "doubts": ["Some of these results are doubtful; see the notes after them."], "sort": "an attack at a C–H bond of the inhibitor's, whose carbon is bonded to S", "lengths_at_its_top_Å": {"C–H, parting": 1.6, "H–O, forming": 1.07, "C–O, forming": 2.14}, "barrier_eV": {"r²SCAN+rVV10": 1.47, "rev-vdW-DF2": 1.45, "optB88-vdW": 1.52, "HSE06-D3(BJ)": 1.47, "ωB97M-V": 1.51, "spread": "0.07 eV (5%)"}, "top_eV": {"r²SCAN+rVV10": 0.85, "rev-vdW-DF2": 0.97, "optB88-vdW": 0.85, "HSE06-D3(BJ)": 0.83, "ωB97M-V": 0.92, "spread": "0.14 eV (16%)"}, "reaction_energy_eV": {"r²SCAN+rVV10": -0.83, "rev-vdW-DF2": -0.51, "optB88-vdW": -0.67, "HSE06-D3(BJ)": -1.54, "ωB97M-V": -2.04, "spread": "1.53 eV (184%)"}, "vibrations": "calculated and estimated", "log10_prefactor_per_second_at_250_C": 11.6, "notes_on_the_results": {"doubts": ["Its saddle wasn't followed down to the reactants and the products."]}}, "log10_rate_of_the_fastest_reaction_per_site_per_second": {"r²SCAN+rVV10": [-9.9, -8.0, -6.8], "rev-vdW-DF2": [-11.3, -9.2, -8.6], "optB88-vdW": [-9.9, -8.0, -7.4], "HSE06-D3(BJ)": [-9.7, -7.8, -6.5], "ωB97M-V": [-10.7, -8.7, -7.2], "spread": [1.6, 1.4, 2.1]}, "other_reactions": [{"equation": "O–H* + RuO₄ → O–RuO₃(OH)*", "r²SCAN+rVV10": {"reaction_energy_eV": 0.52}, "notes_on_the_results": {"doubts": ["At 250 °C its product mostly falls back."]}}], "notes_on_the_results": {"doubts": ["D3's coefficients for Ru switch near these structures, by a step of about 0.10 eV for each such atom, so HSE06-D3(BJ)'s values are less sure."]}}}, "comparison": {"about": "These are calculated steps on ideal slabs, and no forecast of whether or where a film grows, even where the methods agree. A rule that we built on such steps called 22 of 50 published cases of selective deposition rightly (44%), where always saying “no selectivity” gets 25. What follows comes from the same states as the rates above. The precursor's uptake is how often an empty site gains it for at least a second. Where the bound molecule stays that long, every collision is assumed to count, less any that a calculated saddle before that state turns back. Otherwise it's the collisions times the chance of its likeliest reaction that leaves its central atom there. It has a range where a product can fall back or carry that atom off, or where the whole molecule, if it ignored its neighbours, would fill most sites but leaves within a second, as the further step that uses that state up takes a second or no time. Where r²SCAN+rVV10 has a by-product leave within that second, its calculated exit is the further step, and gives no range. By our own criterion the inhibitor stays where a lone molecule takes the layer's form within 100 s at 100 Pa, and then can't return to the gas within a second. A form that loses an H to a metal, or an acidic one to a bare metallic nitride's N or a metal's adsorbed O (whose hop to the metal is assumed), stays instead unless it's over 0.2 eV uphill in free energy, with that H adsorbed or gone as H₂ at 0.1 Pa, and always where we lack the H's energy. The layer is then taken to be complete, unless heat removes one of its molecules, or takes one over the top of a scission on a metal (other than a β hydrogen's), within a second, which may only thin it, and the precursor then has no rate. Nor has it where a form that wouldn't last crosses such a top, or loses one of two fragments other than H, sooner than it returns to the gas. Otherwise, where no form stays the surface is taken to be clean, though a few molecules may still break there, and where only another form does, whose layer wasn't calculated, the precursor has no rate. A layer is full by our own cut-off on what a further molecule gains, and a missing molecule's site is as it was before the inhibitor came. Further bonds, cross-links and reactions of a molecule's leftover ligands are left out, and only a few sorts of loss were searched. A form that has given off a by-product is assumed not to return, though on a hydroxylated oxide it might, by taking a neighbouring OH's proton.", "the_inhibitor's_fate": {"TiN(100)": {"note": "These leave out a possible way of decomposing, which wasn't searched.", "r²SCAN+rVV10": ["stays", "stays", "stays"], "rev-vdW-DF2": ["stays", "stays", "stays"], "optB88-vdW": ["stays", "stays", "may decompose"]}, "SiO₂": {"r²SCAN+rVV10": ["stays", "is thinned by heat", "is thinned by heat"], "rev-vdW-DF2": ["stays", "is thinned by heat", "is thinned by heat"], "optB88-vdW": ["stays", "is thinned by heat", "is thinned by heat"], "HSE06-D3(BJ)": ["stays", "is thinned by heat", "is thinned by heat"], "ωB97M-V": ["stays", "is thinned by heat", "is thinned by heat"]}}, "log10_of_the_precursor's_uptake_on_TiN(100)_over_that_on_SiO₂": {"without the inhibitor": {"r²SCAN+rVV10": ["11.3 to 23.4", "10.0 to 22.0", "9.1 to 21.1"], "rev-vdW-DF2": ["12.2 to 24.7", "10.7 to 23.1", "9.6 to 21.9"], "optB88-vdW": ["10.1 to 22.2", "9.0 to 21.1", "8.2 to 20.3"], "spread": [2.5, 2.0, 1.6]}}, "at_250_C": {"the inhibitor": "By r²SCAN+rVV10, on TiN(100) the inhibitor stays, and on SiO₂ it is thinned by heat. On TiN(100) the layer may decompose far sooner than calculated, by a scission that wasn't searched. On SiO₂ heat removes a better-held molecule of the layer in very roughly 10^-1 s (CH₃O₃S* + H* → MeSO₃H, +1.9 eV), but that uses up the acidic H, and so only thins it. What that leaves can differ from the calculated gap.", "without the inhibitor": "By r²SCAN+rVV10, on TiN(100) the precursor binds by 8.8 eV and stays, and is assumed to be taken up at every collision, which is an upper limit, as any barrier on its way in is left out. On TiN(100) its bound state already has a bond far longer than in the gas, and so is partly reacted. On SiO₂ the precursor is taken up by reacting (O–H* + RuO₄ → O–RuO₃(OH)*), at under 10^-10 s⁻¹, or at about 10^-6 s⁻¹ if that product, which can fall back, is used up at once. Its calculated uptake is at least tenfold faster on TiN(100) by all 3 methods."}}}